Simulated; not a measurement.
{"formula": "C3H3NO2S2", "space_group": "P2_1/c", "property": "band gap under pressure", "method": {"name": "r²SCAN+rVV10, from cells of slightly less and more volume with the shape and atoms relaxed, at 0 K", "program": "dft", "known_error": "In our tests of r²SCAN on nine mostly stiff crystals without moments, the gap's dE/d ln V was on average 1.0 eV from the measured one and its dE/dP 7 meV per GPa, though a soft crystal's error per GPa can be many times that."}, "notes": ["Its molecules, chains or layers are only weakly bound to one another, so the modulus, and any slope per GPa, is rough.", "The remaining notes are on the crystal's structure and ground state.", "In a crystal of molecules, the gap in r²SCAN+rVV10 was typically 35 to 45% narrower than by G₀W₀ in our tests."], "structure": {"cell": {"a": 3.782, "b": 17.906, "c": 7.887, "beta": 104.71}, "sites": [["C", "4e", -0.0062, 0.1099, 0.3519], ["C", "4e", 0.069, 0.5749, 0.3068], ["C", "4e", 0.118, 0.1703, 0.624], ["H", "4e", 0.0435, 0.6647, 0.7805], ["H", "4e", 0.0398, 0.021, 0.1704], ["H", "4e", 0.3505, 0.2072, 0.6725], ["O", "4e", 0.3292, 0.5798, 0.599], ["O", "4e", 0.4192, 0.6729, 0.4354], ["N", "4e", 0.2802, 0.6106, 0.4526], ["S", "4e", 0.1494, 0.6959, 0.0959], ["S", "4e", 0.2455, 0.0798, 0.5544]], "relaxed_in": "r²SCAN+rVV10", "starting_structure": "a measured one from the Crystallography Open Database"}, "values": {"gap_slope_with_pressure_meV_per_GPa": -125, "gap_slope_with_log_volume_eV": 1.91, "least_direct_gap_slope_with_log_volume_eV": 1.64, "hydrostatic_bulk_modulus_GPa": 15.3}, "ground_state": {"method": "r²SCAN+rVV10", "program": "dft", "energy_above_hull_meV_per_atom": 550, "band_gap_eV": 2.36, "magnetic_order": "none"}, "notes_on_the_results": {"notes": ["With 2% less and more volume (steps of 0.02 in ln V), and the shape and atoms relaxed, the pressure changes by +0.33 and −0.28 GPa, which is a bulk modulus of 15.3 GPa. Each 1% of volume changes a by 0.53%, b by 0.33% and c by 0.18%, and the angles too.", "The r²SCAN+rVV10 gap changes by −39 meV when squeezed and by +38 meV when stretched, so dE/d ln V is 1.91 eV and dE/dP is −124.8 meV per GPa.", "The least direct gap changes by −33 meV when squeezed and by +32 meV when stretched, so its dE/d ln V is 1.64 eV and its dE/dP is −107.2 meV per GPa.", "The remaining notes are on the crystal's structure and ground state.", "Its volume ends 7% smaller than in the measured structure from which it began. The calculation leaves out thermal and zero-point expansion."]}, "run_times": {"this_property": ["r²SCAN+rVV10 relaxation in a fixed cell, 9 runs (44 atoms, 88 k-points): from 18 s (5 steps) to 1.9 min (8 steps) on 16 vCPUs, summing to 8.4 min.", "r²SCAN+rVV10 single point with band energies, 3 runs (44 atoms, bands at 57 k-points): from 20 s to 26 s (both of those: 20 k-points) on 16 vCPUs (Intel Xeon), summing to 67 s.", "Together these used 2.5 vCPU-hours."]}}